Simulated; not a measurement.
{"formula": "Ta2MoFe", "space_group": "Fm-3m", "property": "relaxed structure and formation energy", "method": {"name": "r²SCAN", "program": "dft", "known_error": "On magnetic metals in our tests, it missed measured formation enthalpies by 0.08 eV per atom and volumes by 2% on average. Its competing phases and elements may have used any of our builds. Put on one zero, their energies agreed within 0.13 meV per atom in nine of ten, but about one magnetic run in fifty ended in another state."}, "notes": ["A learned potential took the relaxation's first steps, and DFT finished it. No distortion of lower symmetry was looked for, except any that an order of spins or orbitals brings, so the crystal may be unstable against one.", "The values with spin–orbit coupling rest on a further run, with no atom moved and the spins started along c. All the others leave it out.", "The hull is built from a list of measured and predicted phases of these elements, in the same method. Most of those were relaxed by a learned potential and then loosely by DFT, which in a few left the potential's cell as it was.", "In our tests the cohesive energies of 22 transition metals missed by 0.4 eV per atom on average, and a compound carries its elements' errors in proportion.", "The states at the Fermi level are averaged over about 0.1 eV.", "The formation energy is relative to bcc Ta, bcc Mo and ferromagnetic bcc Fe.", "Our list of phases has no other structure of this formula, so none was compared.", "The relaxed crystal is itself among the listed phases, one from the Materials Project.", "r²SCAN puts the magnetic metals Cr, Fe and Co too low in energy beside many of their compounds, so one that has been made can seem unstable, most of all where that element is among its competing phases. In our tests, the formation energies of CoSb, Co₂P, Zr₂Co, HfCo₂, FeGe, FeSi and Cr₃Si lay about 0.1 to 0.2 eV per atom above measured ones, but those of Pt's alloys with Cr or Fe (CrPt₃, FePt, FePt₃ and Fe₃Pt) lay about as far below.", "r²SCAN can give a metal moments that are too large, or that the real one lacks, and can choose the wrong order."], "values": {"formation_energy_eV_per_atom": -0.09, "energy_above_hull_meV_per_atom": 56, "cohesive_energy_eV_per_atom": 6.64, "band_gap_eV": 0.0, "states_at_fermi_level_per_eV_per_atom": 0.38, "unenhanced_sommerfeld_coefficient_mJ_per_K2_per_mol_of_atoms": 0.89, "density_g_per_cm3": 13.81, "volume_Å3_per_atom": 15.44, "magnetic_order": "antiferromagnetic", "kind_of_order_is_decided_in_this_method": true, "net_moment_μB_per_formula_unit": 0.0, "formation_energy_with_spin_orbit_eV_per_atom": -0.099, "band_gap_with_spin_orbit_eV": 0.0, "states_at_fermi_level_with_spin_orbit_per_eV_per_atom": 0.38, "dimensions_of_bonding": 3, "is_polar": false, "nearest_neighbours_Å": {"Ta–Fe": 2.72, "Ta–Mo": 2.72}, "neighbours": {"Ta": "4 Fe at 2.72 Å, 4 Mo at 2.72 Å and 6 Ta at 3.14 Å", "Mo": "8 Ta at 2.72 Å and 6 Fe at 3.14 Å", "Fe": "8 Ta at 2.72 Å and 6 Mo at 3.14 Å"}, "lowest_mixture_of_other_formulas": [{"formula": "Ta6Fe7", "space_group": "R-3m", "share_of_atoms": 0.464, "formation_energy_eV_per_atom": -0.094, "structure_is_from": "the Materials Project"}, {"formula": "TaMo", "space_group": "Pm-3m", "share_of_atoms": 0.357, "formation_energy_eV_per_atom": -0.199, "structure_is_from": "OQMD"}, {"formula": "Ta3Mo2", "space_group": "R-3m", "share_of_atoms": 0.179, "formation_energy_eV_per_atom": -0.177, "structure_is_from": "Alexandria"}], "energy_above_that_mixture_meV_per_atom": 56}, "structure": {"cell": {"a": 6.275}, "sites": [["Ta", "8c", 0.25, 0.25, 0.25], ["Mo", "4a", 0, 0, 0], ["Fe", "4b", 0.5, 0.5, 0.5]], "relaxed_in": "r²SCAN", "before_relaxation": {"source": "a calculated one from the Alexandria database", "space_group": "Fm-3m", "cell": {"a": 6.294}, "sites": [["Ta", "8c", 0.25, 0.25, 0.25], ["Mo", "4a", 0, 0, 0], ["Fe", "4b", 0.5, 0.5, 0.5]]}}, "run_times": {"relaxation_and_ground_state": ["The learned potential PET-OMat, first guess at the structure, which DFT may not use (4 atoms): 8 s on 4 vCPUs (Intel Xeon).", "r²SCAN single point, 6 runs: from 4 s (4 atoms, 8×8×8 k-mesh, light settings) to 38 s (8 atoms, 720 k-points, spin-polarised) on 4 vCPUs, summing to 83 s.", "r²SCAN relaxation, 4 runs (4 atoms): from 9 s (9×9×9 k-mesh, spin-polarised, 4 steps) to 12 s (15×15×15 k-mesh, 4 steps) on 4 vCPUs (AMD EPYC), summing to 43 s.", "r²SCAN relaxation, 2 runs (spin-polarised): 10 s (8 atoms, 256 k-points, 6 steps) and 12 s (4 atoms, 15×15×15 k-mesh, 5 steps) on 16 vCPUs (AMD EPYC).", "r²SCAN single point (4 atoms, 8×8×8 k-mesh, spin-polarised, light settings): 7 s on 4 vCPUs (AMD EPYC).", "r²SCAN single point with band energies (8 atoms, 720 k-points, bands at 186 k-points, spin-polarised): 14 s on 16 vCPUs (AMD EPYC).", "r²SCAN single point with density of states (8 atoms, 245 k-points, 1,960-point k-mesh for the density of states, spin-polarised): 9 s on 16 vCPUs (AMD EPYC).", "r²SCAN+SOC single point with density of states (8 atoms, 245 k-points, 1,960-point k-mesh for the density of states): 35 s on 16 vCPUs (AMD EPYC).", "Together these used 31 vCPU-minutes."]}}